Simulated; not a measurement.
{"formula": "Ca3NF3", "space_group": "Pm-3m", "property": "electric field gradients and quadrupole couplings", "method": {"name": "r²SCAN", "program": "dft", "known_error": "In our tests on 74 crystals, 83 quadrupole couplings of various elements lay typically 10% from the measured ones, and within 25% four times in five, though small ones can be far off."}, "notes": ["The gradients are for atoms at rest. Vzz is the tensor's principal value of largest size. A coupling is the size of eQVzz/h, for the isotope's tabulated quadrupole moment Q (Stone, IAEA, INDC(NDS)-0833, 2021).", "The remaining notes are on the crystal's structure and ground state.", "The gap in r²SCAN is typically 20 to 30% too narrow, by our tests."], "structure": {"cell": {"a": 4.78}, "sites": [["Ca", "3c", 0, 0.5, 0.5], ["N", "1b", 0.5, 0.5, 0.5], ["F", "3d", 0.5, 0, 0]], "relaxed_in": "r²SCAN", "starting_structure": "a calculated one, made by putting other elements into a structure from the Materials Project or the Crystallography Open Database and relaxing it with the learned potential PET-OMat"}, "values": {"sites": {"Ca": {"Vzz_1e21_V_per_m2": -8.23, "asymmetry": 0.0, "Vzz_axis": "along ⟨100⟩ (towards a neighbouring N)", "isotope": "43Ca", "quadrupole_coupling_size_MHz": 8.12, "highest_NQR_line_MHz": 1.74}, "N": {"Vzz_1e21_V_per_m2": 0.0}, "F": {"Vzz_1e21_V_per_m2": -2.24, "asymmetry": 0.0}}}, "ground_state": {"method": "r²SCAN", "program": "dft", "energy_above_hull_meV_per_atom": 33, "magnetic_order": "none"}, "notes_on_the_results": {"notes": ["Among the atoms of Ca, Vzz lies along 3 different directions."]}, "run_times": {"this_property": ["r²SCAN single point with electric field gradients (7 atoms, 500 k-points): 4 s on 4 vCPUs (AMD EPYC)."]}}